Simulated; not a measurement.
{"formula": "CsNa2BO3", "space_group": "Pmmn", "property": "elastic stiffness", "method": {"name": "r²SCAN, from the stresses under strains of about 1% with the atoms relaxed, at 0 K", "program": "dft", "known_error": "In our tests of r²SCAN on semiconductors and insulators without moments, the bulk modulus was typically 6% from the measured one (167 crystals), and the shear modulus 4%, mostly too high (57)."}, "notes": ["The constants are the independent ones, in Voigt's notation, with x along a and y in the plane of a and b.", "The first three moduli are a polycrystal's, as Hill's means of Reuss's and Voigt's bounds, and they give the sound speeds and the Debye temperature. The hydrostatic bulk modulus is a single crystal's, in the limit of zero pressure. The minimum conductivity is Cahill's estimate of what vibrations alone would carry in the same solid fully disordered, at high temperature, and isn't the crystal's.", "An elastically stable crystal can still have unstable vibrations.", "The remaining notes are on the crystal's structure and ground state.", "The gap in r²SCAN is typically 20 to 30% too narrow, by our tests."], "values": {"bulk_modulus_GPa": 53.9, "shear_modulus_GPa": 25.7, "young_modulus_GPa": 66.5, "poisson_ratio": 0.29, "elastically_stable": true, "elastic_constants_GPa": {"C11": 138, "C12": 22.3, "C13": 17.4, "C22": 93.8, "C23": 31.6, "C33": 113, "C44": 25.3, "C55": 20.1, "C66": 10.8}, "density_g_per_cm3": 3.93, "hydrostatic_bulk_modulus_GPa": 53.6, "bulk_modulus_bounds_GPa": [53.6, 54.2], "shear_modulus_bounds_GPa": [21.9, 29.5], "universal_anisotropy_index": 1.8, "bulk_over_shear_modulus": 2.1, "young_moduli_along_x_y_z_GPa": [131, 82.7, 102], "linear_compressibilities_along_x_y_z_per_TPa": [5.31, 7.4, 5.94], "longitudinal_sound_speed_km_per_s": 4.74, "transverse_sound_speed_km_per_s": 2.56, "mean_sound_speed_km_per_s": 2.85, "debye_temperature_K": 350, "minimum_lattice_thermal_conductivity_W_per_m_K": 0.93}, "structure": {"origin_choice": 2, "cell": {"a": 5.791, "b": 6.227, "c": 5.576}, "sites": [["Cs", "2a", 0.25, 0.25, 0.13], ["Na", "4e", 0.25, 0.5184, 0.6398], ["B", "2b", 0.25, 0.75, 0.2194], ["O", "2b", 0.25, 0.75, 0.9719], ["O", "4f", 0.544, 0.25, 0.6497]], "relaxed_in": "r²SCAN", "starting_structure": "a measured one from the Crystallography Open Database"}, "ground_state": {"method": "r²SCAN", "program": "dft", "energy_above_hull_meV_per_atom": 0, "magnetic_order": "none"}, "run_times": {"this_property": ["r²SCAN relaxation in a fixed cell for the elastic constants, 7 runs (14 atoms, 96 k-points): from 8 s (2 steps) to 15 s (4 steps) on 16 vCPUs (AMD EPYC), summing to 78 s."]}}